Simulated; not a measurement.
{"formula": "Ca5Si2O8(CO3)", "space_group": "P2_1/c", "property": "point defect", "of": {"defect": "Cl on O's site", "site": ["O", "4e", 0.0337, 0.1523, 0.6162]}, "method": {"name": "HSE06 supercell at one k-point, with the atoms held where r²SCAN left them after a search in PBEsol, and corrected for its size", "program": "VASP 6.6.1, with our DFT code for the band gap and the permittivities, and pydefect 0.10.1 for the correction"}, "notes": ["Charges from +1 to −1 were calculated, in a supercell of 152 atoms whose images lie 12.4 Å apart. There, at one mean-value k-point, away from Γ, VASP relaxed twelve defect structures with PBEsol, and then, with r²SCAN, the best at each charge that the defect held. A relaxation stops, often at its first step in the second functional, once it is predicted to gain under 4 meV more in the first or 8 meV in the second, and that gain is counted. One that runs out of steps may have up to 50 meV left. The size correction (after Kumagai and Oba) uses a static permittivity of 8.6 to 11.8 by axis. Of three sites it is on the one that is lowest at a charge of +1, by 0.00 and 1.56 eV in PBEsol. Its other charges were started only there, and on another site its levels may differ. Of the eleven sites that O has, only three were calculated.", "Only the nearest neighbours are listed, so longer bonds may be left out.", "The remaining notes are on the crystal's structure and ground state.", "The gap in r²SCAN is typically 20 to 30% too narrow, by our tests."], "caution": "Some of these results are doubtful; see the notes after them.", "values": {"host_band_gap_eV": 6.39, "stable_charges": null, "transition_levels": [{"charges": "+1/-1", "above_valence_band_eV": null, "below_conduction_band_eV": null}]}, "structure": {"cell": {"a": 14.145, "b": 6.687, "c": 10.456, "beta": 101.35}, "sites": [["Ca", "4e", 0.0445, 0.0608, 0.2602], ["Ca", "4e", 0.111, 0.7418, 0.0323], ["Ca", "4e", 0.3262, 0.0082, 0.1333], ["Ca", "4e", 0.3308, 0.0086, 0.5458], ["Ca", "4e", 0.4264, 0.6599, 0.3595], ["Si", "4e", 0.1044, 0.2497, 0.0266], ["Si", "4e", 0.4434, 0.223, 0.3666], ["C", "4e", 0.2196, 0.6994, 0.3114], ["O", "4e", 0.0305, 0.1617, 0.8991], ["O", "4e", 0.0337, 0.1523, 0.6162], ["O", "4e", 0.1288, 0.7181, 0.2924], ["O", "4e", 0.1653, 0.0686, 0.1095], ["O", "4e", 0.17, 0.0766, 0.4769], ["O", "4e", 0.2638, 0.6974, 0.2141], ["O", "4e", 0.2703, 0.688, 0.4289], ["O", "4e", 0.3887, 0.1667, 0.7349], ["O", "4e", 0.4031, 0.505, 0.8607], ["O", "4e", 0.418, 0.1641, 0.9948], ["O", "4e", 0.4406, 0.7415, 0.1265]], "relaxed_in": "r²SCAN", "starting_structure": "a measured one from the Crystallography Open Database"}, "ground_state": {"method": "r²SCAN", "program": "our DFT code", "energy_above_hull_meV_per_atom": 0, "magnetic_order": "none"}, "notes_on_the_results": {"notes": ["VASP then ran HSE06 on three of the defect's structures and on the perfect cell, with the atoms held. Those are the states that were stable in r²SCAN or might become so, and the hybrid hasn't tested any other charge. The valence-band top is the perfect cell's highest level, moved by r²SCAN's step from its k-point to the true top, and the gap of 6.4 eV is HSE06's by our DFT code.", "The study in r²SCAN has these doubts. At a charge of −1, but for the move of the conduction-band bottom to HSE06's, electrons are bound hardly more deeply than in the perfect crystal, if at all, and may lie on the host. So that charge isn't counted. Whether a charge more negative than +1 is stable isn't known, since that turns on an energy that this method can't give. The hybrid ran only on its structures, so a level beside a charge of −1 isn't settled here either.", "As the Fermi level rises through the gap, the defect's charge seems to go from +1 to −1. (+1/−1) isn't settled, and came out 5.03 eV above the valence-band top and 1.36 eV below the conduction-band bottom. It takes more than one electron at once (negative U), and there the charge 0 lies 0.12 eV higher.", "Counting from the valence-band top, the study from r²SCAN's energies, in the same gap, has (+1/−1) at 4.93 eV. Not all of that study's levels are settled.", "At a charge of +1, it has 1 Si at 2.16 Å and 3 Ca at 2.71 to 2.88 Å, where O had 1 Si at 1.64 Å and 4 Ca at 2.34 to 3.05 Å (of which 1 Ca is now 3.15 Å away), and lies 0.7 Å off the site. At a charge of −1, it has 4 Ca at 2.55 to 2.74 Å, 6 O at 2.74 to 3.00 Å and 1 Si at 2.97 Å, where O had 1 Si at 1.64 Å, 3 Ca at 2.34 to 2.43 Å and 5 O at 2.58 to 2.97 Å, and lies 0.5 Å off the site, and one Si atom has moved 1.1 Å away from the defect's site.", "HSE06 often makes so wide a gap too narrow, by a few tenths of an eV or, in the widest, by over 2 eV, so levels may lie further from one edge or both than is given, and one just inside the true gap may be missed."], "on_the_method": {"known_error": "Twenty donors' levels were 0.13 eV from measured ones on average, but the eight deeper than 0.1 eV were 0.3 off and the worst 1.2."}}, "run_times": {"this_property": ["Our DFT code, r²SCAN single point (76 atoms, 12 k-points): 11 s on 16 vCPUs (AMD EPYC).", "Our DFT code, HSE06 single point with band energies (76 atoms, 9 k-points, bands at 1 k-point): 6.3 min on 32 vCPUs (AMD EPYC).", "Our DFT code, r²SCAN single point with band energies (76 atoms, 30 k-points, bands at 4 k-points): 28 s on 16 vCPUs (AMD EPYC).", "Our DFT code, r²SCAN DFPT Γ-point phonons, permittivity and Born charges with their ground state (76 atoms, 12 k-points, further k-points of its own for the field's response): 6.1 min on 16 vCPUs (AMD EPYC).", "pydefect, finite-size charge corrections, 13 runs: 2 to 3 s each on 4 vCPUs, summing to 31 s.", "Its runs, timed or not, include those on the perfect crystal, and the semilocal search for the defect's structures."]}}